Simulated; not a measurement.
{"formula": "Ba12SrCa6", "space_group": "R-3", "property": "orbital make-up of the electronic states", "method": {"name": "r²SCAN, with Löwdin's projections of the states", "program": "our DFT code", "known_error": "In our tests on 61 crystals, our DFT code and VASP agreed within 0.05 eV on a centre and 1 point on a share nine times in ten, but another choice of orbitals often changes a share by 10 to 60% of itself, and typically moves a centre by 0.1 eV, or by 0.3 for an early metal's d and 0.7 for a metal's p."}, "notes": ["Our DFT code projects the states on free atoms' orbitals, made orthogonal by Löwdin's method, and our own script averages over energy, so counts and shares are approximate."], "caution": "Some of these results are doubtful; see the notes after them.", "structure": {"cell": {"a": 14.587, "c": 18.639}, "sites": [["Ba", "18f", 0.0296, 0.1887, 0.8123], ["Ba", "18f", 0.0572, 0.846, 0.411], ["Sr", "3a", 0, 0, 0], ["Ca", "18f", 0.0372, 0.4418, 0.7013]], "relaxed_in": "r²SCAN", "starting_structure": "a calculated one from the Alexandria database"}, "values": {"filled_shells": null, "shares_at_the_fermi_level_percent": null}, "ground_state": {"method": "r²SCAN", "program": "our DFT code", "energy_above_hull_meV_per_atom": 46, "magnetic_order": "ferromagnetic", "kind_of_order_is_decided_in_this_method": false}, "notes_on_the_results": {"notes": ["A run for this analysis departs from the ground state's: a moment differs by 1.62 μB. So one of the two isn't converged, or they are in different states. For that reason its figures, which follow, don't count as the crystal's values. Filled states per atom, of the shells that this analysis covers, with their centre, and in brackets their mean energies around the 10% and the 90% mark: Ba 5p, 6.0 electrons at −14.77 eV (−14.96 to −14.65). Energies are from the Fermi level, and states are counted down to −17 eV. A shell may have gaps between its marks, and a little weight in a distant band can pull either one far out.", "A run for this analysis departs from the ground state's: a moment differs by 1.64 μB. So one of the two isn't converged, or they are in different states. For that reason its figures, which follow, don't count as the crystal's values. States at the Fermi level, per eV and per atom of each element: Ba 5d 0.983, Sr 4d 0.882 and Ca 3d 0.479. So the states there are 60% Ba 5d, 5% Sr 4d, 15% Ca 3d and 20% in other orbitals. The d shells of Ba, Sr and Ca are wide enough to take in part of their neighbours' states, so their shares can be too high. All the states, of both spins, per eV and atom: 1.027 at the Fermi level. Below it they average 0.977 over 0.3 eV and 0.953 over 1.5 eV, and above it 1.393 and 1.921. Within 1.5 eV of the Fermi level, and averaged over about 0.1 eV, that density is highest (2.49) at +0.90 eV. It is lowest (0.57) at −1.40 eV.", "The remaining notes are on the crystal's structure and ground state.", "Another structure of this formula, one from Alexandria in space group R-3 too but with its atoms arranged differently, lies 18 meV per atom below the crystal.", "The magnetic order is undecided, since no order with opposed spins was tried. DFT often gives a metal weak moments that the real one lacks, so this one's may not be real."]}, "run_times": {"this_property": ["Our DFT code, r²SCAN single point with density of states, 2 runs (19 atoms, 4×4×4 k-mesh, 7×7×7 k-mesh for the density of states, spin-polarised): 14 to 63 min each on 16 vCPUs.", "Our DFT code, r²SCAN single point with density of states, 2 runs (19 atoms, 5×5×5 k-mesh, 7×7×7 k-mesh for the density of states, spin-polarised): 19 to 20 min each on 32 vCPUs (Intel Xeon).", "Together these used 42 vCPU-hours.", "Of these, the runs added for the analysis of the shells (methods run: r²SCAN) used 28 vCPU-hours.", "Of these, the runs added for the analysis of the Fermi level (methods run: r²SCAN) used 14 vCPU-hours.", "A calculation may also rest on runs that weren't added for it."]}}